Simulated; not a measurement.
{"formula": "Sb2S3", "space_group": "Pnma", "property": "relaxed structure and ground state", "method": {"name": "PBEsol", "program": "dft", "in_general": "The crystal is relaxed with density functional theory in a plane-wave PAW code, using PBEsol, a GGA functional, with spin. DFT starts from a learned potential's guess (PET-MAD or PET-OMat) where that lies near the starting structure, and from the starting structure too where the guess goes far. A few collinear magnetic orders are tried wherever a moment survives, and the relaxation keeps the starting symmetry unless such an order lowers it. All this is at 0 K, for perfectly ordered crystals, without zero-point energy, spin–orbit coupling, a Hubbard U or long-range dispersion forces."}, "structure": {"cell": {"a": 11.289, "b": 3.83, "c": 10.924}, "sites": [["Sb", "4c", 0.0247, 0.25, 0.1739], ["Sb", "4c", 0.3474, 0.25, 0.9675], ["S", "4c", 0.0484, 0.25, 0.6266], ["S", "4c", 0.2096, 0.25, 0.3086], ["S", "4c", 0.3744, 0.25, 0.5577]], "relaxed_in": "PBEsol", "starting_structure": "a measured one from the Crystallography Open Database", "before_relaxation": {"space_group": "Pnma", "cell": {"a": 11.314, "b": 3.837, "c": 11.234}, "sites": [["Sb", "4c", 0.0294, 0.25, 0.174], ["Sb", "4c", 0.3506, 0.25, 0.964], ["S", "4c", 0.0498, 0.25, 0.623], ["S", "4c", 0.2078, 0.25, 0.3081], ["S", "4c", 0.3751, 0.25, 0.5612]]}}, "values": {"volume_Å3_per_atom": 23.62, "density_g_per_cm3": 4.78, "formation_energy_eV_per_atom": -0.297, "band_gap_eV": 1.18, "least_direct_gap_eV": 1.2, "magnetic_order": "none"}, "measured": ["Measured at 293 K: a = 11.314 Å, b = 3.837 Å and c = 11.234 Å (Kyono et al., Physics and Chemistry of Minerals, 2002; COD 9007051). The relaxed volume is 3.1% smaller. In the measured cell, the relaxed fractional coordinates put every atom within 0.06 Å of its measured place."], "notes_on_the_results": {"notes": ["Relaxed Sb₂S₃: space group Pnma, 20 atoms in the primitive cell, 23.62 Å³ per atom, 4.78 g/cm³", "Neighbours: Sb1 has 6 S (3 at 2.55 to 2.56 and 3 at 3.02 to 3.05 Å) [1 more S at 3.56 Å]. Sb2 has 7 S (5 at 2.49 to 2.84 and 2 at 3.30 Å). S1 has 5 Sb (1 at 2.49, 2 at 2.84 and 2 at 3.02 Å). S2 has 3 Sb (1 at 2.55 and 2 at 2.66 Å). S3 has 5 Sb (2 at 2.56, 1 at 3.05 and 2 at 3.30 Å, the nearest two 97° apart). The shortest Sb–Sb distance is 3.83 Å.", "The strongest bonds, judged by their lengths, form chains, and the shortest contact between those is Sb–S at 3.05 Å.", "Formation energy: −0.297 eV per atom, from rhombohedral Sb (space group R-3m) and orthorhombic S₈ (space group Fddd).", "Magnetism: no moments survive from a start with parallel spins.", "Band gap (PBEsol): 1.18 eV, indirect, from a point near k = (0, 0, 0.13) to a point near k = (0, 0, 0.33). At their nearest, the two edges' k-points lie 0.12 Å⁻¹ apart. The least direct gap is 1.20 eV, at a point near k = (0, 0, 0.2). Here k is in the reciprocal axes of the conventional cell."]}, "run_times": {"this_calculation": ["PBEsol single point (20 atoms, 20 k-points, spin-polarised): 27 s on 4 vCPUs (Intel Xeon).", "PBEsol relaxation (20 atoms, 20 k-points, 13 steps): 1.7 min on 4 vCPUs (Intel Xeon).", "PBEsol relaxation (20 atoms, 90 k-points, 4 steps): 19 s on 16 vCPUs (Intel Xeon).", "PBEsol single point with band energies (20 atoms, 20 k-points, bands at 59 k-points): 13 s on 16 vCPUs (Intel Xeon).", "PBEsol single point with band energies, 3 runs (20 atoms, 20 k-points): from 20 s (bands at 13 k-points) to 51 s (bands at 24 k-points) on 4 vCPUs (Intel Xeon), summing to 92 s.", "Together these used 23 vCPU-minutes."]}}